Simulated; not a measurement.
{"formula": "CoPt4Be", "space_group": "P4/mmm", "property": "Bader charges", "method": {"name": "r²SCAN, with Bader's analysis of the density", "program": "our DFT code", "known_error": "In our tests on over 100 crystals, our DFT code's and VASP's mean charges of an element differed by 0.01 e in the median, and by about 0.3 e at most, in perchlorates, where our DFT code's match a calculation with all the electrons."}, "notes": ["Sites are numbered by element in the order of the structure's list, and are given only where an element's atoms differ by 0.05 e or more.", "A Bader charge is not an oxidation state: in a salt it's usually smaller, and in an alloy it also counts how the atoms share the space.", "Our own script averages the atoms' charges, and gives any maximum of the density on a bond between two like atoms of a non-metal or metalloid to those atoms.", "Electrons between the atoms, as in an electride, count as an atom's unless the density has a maximum there.", "The values leave out spin–orbit coupling.", "The remaining notes are on the crystal's structure and ground state.", "r²SCAN puts the magnetic metals Cr, Fe and Co too low in energy beside many of their compounds, so one that has been made can seem unstable, most of all where that element is among its competing phases.", "r²SCAN can give a metal moments that are too large, or that the real one lacks, and can choose the wrong order."], "values": {"mean_charges_e": {"Co": 0.66, "Pt": -0.58, "Be": 1.65}, "charges_of_unlike_sites_e": {"Pt1": -0.82, "Pt2": -0.33}, "mean_basin_volumes_Å3": {"Co": 9.7, "Pt": 17.1, "Be": 1.8}}, "structure": {"cell": {"a": 2.736, "c": 10.685}, "sites": [["Co", "1a", 0, 0, 0], ["Pt", "2g", 0, 0, 0.3649], ["Pt", "2h", 0.5, 0.5, 0.1653], ["Be", "1d", 0.5, 0.5, 0.5]], "relaxed_in": "r²SCAN", "starting_structure": "a guess, made by putting other elements into another crystal's structure, and relaxing or resizing it with learned potentials"}, "ground_state": {"method": "r²SCAN", "program": "our DFT code", "energy_above_hull_meV_per_atom": 4, "magnetic_order": "ferromagnetic"}, "run_times": {"this_property": ["Our DFT code, r²SCAN single point with Bader charges (6 atoms, 1,296 k-points, spin-polarised): 34 s on 4 vCPUs (AMD EPYC)."]}}